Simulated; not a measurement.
{"formula": "Ba2Sr2CaTi5O15", "space_group": "Pm", "property": "orbital make-up of the electronic states", "method": {"name": "r²SCAN, with Löwdin's projections of the states", "program": "our DFT code", "known_error": "In our tests on 61 crystals, our DFT code and VASP agreed within 0.05 eV on a centre and 1 point on a share nine times in ten, but another choice of orbitals often changes a share by 10 to 60% of itself, and typically moves a centre by 0.1 eV, or by 0.3 for an early metal's d and 0.7 for a metal's p."}, "notes": ["Our DFT code projects the states on free atoms' orbitals, made orthogonal by Löwdin's method, and our own script averages over energy, so counts and shares are approximate.", "A shell's centre is the mean energy of the middle 80% of its filled states, over all its element's atoms, and its marks are the means around their 10% and 90% points. Its count includes its share of the bonds, so a formally empty shell has one too.", "What a shell has below the lowest energy that is counted, as in the 2s bands of N, O and F, is left out, so its count can be short.", "Energies are from the valence-band top, and states are counted down to −12 eV, or −17 for Ba 5p. A shell may have gaps between its marks, so its centre is a mean and needn't be a level. Weight in a distant band can pull a mark far out, and the centre too.", "The shares of the highest filled and the lowest empty state are means over any states that are degenerate with them. Those within 0.3 eV can differ, since a flatter band nearby can outweigh that state.", "The rest of the states lies in shells that aren't named, such as most elements' outer s, or in no orbital, as between the atoms. Most metals' empty p shells aren't projected on, so their neighbours' counts and shares take in part of that weight.", "The empty d shells of Ba, Sr and Ca are projected on for the shares, and not for the counts.", "The d shells of Ba, Sr and Ca are wide enough to take in part of the neighbours' states, so their weight in the filled states can be too high.", "These states are calculated without spin–orbit coupling, which would split Ba 5p.", "The remaining notes are on the crystal's structure and ground state.", "The gap in r²SCAN is typically 20 to 30% too narrow, by our tests."], "structure": {"cell": {"a": 8.803, "b": 3.916, "c": 8.921, "beta": 88.94}, "sites": [["Ba", "1a", 0, 0, 0], ["Ba", "1a", 0.2025, 0, 0.3991], ["Sr", "1a", 0.3994, 0, 0.7926], ["Sr", "1a", 0.599, 0, 0.19], ["Ca", "1a", 0.7883, 0, 0.5757], ["Ti", "1b", 0.0929, 0.5, 0.6942], ["Ti", "1b", 0.3037, 0.5, 0.089], ["Ti", "1b", 0.5015, 0.5, 0.4948], ["Ti", "1b", 0.6967, 0.5, 0.8871], ["Ti", "1b", 0.8947, 0.5, 0.2972], ["O", "1a", 0.1094, 0, 0.7061], ["O", "1a", 0.3115, 0, 0.1036], ["O", "1a", 0.517, 0, 0.5089], ["O", "1a", 0.7003, 0, 0.9046], ["O", "1a", 0.8968, 0, 0.3156], ["O", "1b", 0.1037, 0.5, 0.2057], ["O", "1b", 0.212, 0.5, 0.9056], ["O", "1b", 0.3102, 0.5, 0.6056], ["O", "1b", 0.419, 0.5, 0.3048], ["O", "1b", 0.5052, 0.5, 1.0025], ["O", "1b", 0.6074, 0.5, 0.7058], ["O", "1b", 0.7124, 0.5, 0.4205], ["O", "1b", 0.7968, 0.5, 0.1163], ["O", "1b", 0.9047, 0.5, 0.8061], ["O", "1b", 1.0014, 0.5, 0.5123]], "relaxed_in": "r²SCAN", "starting_structure": "a calculated one from the Materials Project"}, "values": {"filled_shells": {"Ba 5p": {"electrons_per_atom": 5.9, "centre_eV": -10.25, "lower_mark_eV": -10.5, "upper_mark_eV": -8.2}, "Ti 3d": {"electrons_per_atom": 2.0, "centre_eV": -3.26, "lower_mark_eV": -4.3, "upper_mark_eV": -1.7}, "O 2p": {"electrons_per_atom": 5.1, "centre_eV": -2.27, "lower_mark_eV": -4.0, "upper_mark_eV": -0.7}}, "shares_within_0.3_eV_of_the_valence_band_top_percent": {"O 2p": 97, "Sr 4d": 1, "Ba 5d": 1, "the rest": 1}, "shares_within_0.3_eV_of_the_conduction_band_bottom_percent": {"Ti 3d": 94, "O 2p": 3, "Ba 5d": 1, "Sr 4d": 1, "Ca 3d": 1}, "shares_of_the_highest_filled_state_percent": {"O 2p": 99, "the rest": 1}, "shares_of_the_lowest_empty_state_percent": {"Ti 3d": 95, "Ba 5d": 2, "Sr 4d": 1, "Ca 3d": 1, "O 2p": 1}}, "ground_state": {"method": "r²SCAN", "program": "our DFT code", "energy_above_hull_meV_per_atom": 17, "magnetic_order": "none"}, "notes_on_the_results": {"notes": ["The highest energy at which Ba 5p holds most of the states is −10.01 eV, and the next band begins 5.35 eV above that."]}, "run_times": {"this_property": ["Our DFT code, r²SCAN single point with density of states, 2 runs (25 atoms, 63 k-points, 686-point k-mesh for the density of states): 1.7 to 1.8 min each on 16 vCPUs (AMD EPYC).", "Of these, the runs added for the analysis of the shells (methods run: r²SCAN) used 28 vCPU-minutes.", "Of these, the runs added for the analysis of the band edges (methods run: r²SCAN) used 28 vCPU-minutes.", "A calculation may also rest on runs that weren't added for it."]}}